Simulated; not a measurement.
{"formula": "Ni5Zn4Ga", "space_group": "P4/mmm", "property": "Bader charges", "method": {"name": "r²SCAN, with Bader's analysis of the density", "program": "our DFT code", "known_error": "In our tests on over 100 crystals, our DFT code's and VASP's mean charges of an element differed by 0.01 e in the median, and by about 0.3 e at most, in perchlorates, where our DFT code's match a calculation with all the electrons."}, "notes": ["A Bader charge is not an oxidation state: in a salt it's usually smaller, and in an alloy it also counts how the atoms share the space.", "Our own script averages the atoms' charges, and gives any maximum of the density on a bond between two like atoms of a non-metal or metalloid to those atoms.", "Electrons between the atoms, as in an electride, count as an atom's unless the density has a maximum there."], "structure": {"cell": {"a": 2.704, "c": 15.923}, "sites": [["Ni", "1a", 0, 0, 0], ["Ni", "2g", 0, 0, 0.1992], ["Ni", "2g", 0, 0, 0.4015], ["Zn", "2h", 0.5, 0.5, 0.0995], ["Zn", "2h", 0.5, 0.5, 0.2986], ["Ga", "1d", 0.5, 0.5, 0.5]], "relaxed_in": "r²SCAN", "starting_structure": "a calculated one from the Alexandria database"}, "values": {"mean_charges_e": {"Ni": -0.25, "Zn": 0.23, "Ga": 0.34}, "mean_basin_volumes_Å3": {"Ni": 12.0, "Zn": 11.2, "Ga": 11.5}}, "ground_state": {"method": "r²SCAN", "program": "our DFT code", "energy_above_hull_meV_per_atom": 12, "magnetic_order": "none"}, "run_times": {"this_property": ["Our DFT code, r²SCAN single point with Bader charges (10 atoms, 784 k-points): 46 s on 4 vCPUs (AMD EPYC)."]}}